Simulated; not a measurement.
{"formula": "K2B4O7", "space_group": "P-1", "property": "electric field gradients and quadrupole couplings", "method": {"name": "r²SCAN", "program": "dft", "known_error": "In our tests on 74 crystals, 83 quadrupole couplings of various elements lay typically 10% from the measured ones, and within 25% four times in five, though small ones can be far off."}, "notes": ["The gradients are for atoms at rest. Vzz is the tensor's principal value of largest size. A coupling is the size of eQVzz/h, for the isotope's tabulated quadrupole moment Q (Stone, IAEA, INDC(NDS)-0833, 2021). A site's number counts its element's sites in the structure's order.", "The remaining notes are on the crystal's structure and ground state.", "The gap in r²SCAN is typically 20 to 30% too narrow, by our tests."], "caution": "Some of these results are doubtful; see the notes after them.", "values": {"sites": {"K1": {"Vzz_1e21_V_per_m2": 1.87, "asymmetry": 0.99, "isotope": "39K", "quadrupole_coupling_size_MHz": 2.72, "highest_NQR_line_MHz": 1.57}, "K2": {"Vzz_1e21_V_per_m2": 2.84, "asymmetry": 0.74, "isotope": "39K", "quadrupole_coupling_size_MHz": 4.14, "highest_NQR_line_MHz": 2.25}, "K3": {"Vzz_1e21_V_per_m2": -2.51, "asymmetry": 0.38, "isotope": "39K", "quadrupole_coupling_size_MHz": 3.66, "highest_NQR_line_MHz": 1.87}, "K4": {"Vzz_1e21_V_per_m2": -1.18, "asymmetry": 0.97, "isotope": "39K", "quadrupole_coupling_size_MHz": 1.72, "highest_NQR_line_MHz": 0.986}, "B1": {"Vzz_1e21_V_per_m2": -0.55, "asymmetry": 0.14, "Vzz_axis": "at 12° to its shortest bond (to O)", "isotope": "11B", "quadrupole_coupling_size_MHz": 0.535, "highest_NQR_line_MHz": 0.269}, "B2": {"Vzz_1e21_V_per_m2": 2.63, "asymmetry": 0.05, "Vzz_axis": "at 88° to its shortest bond (to O)", "isotope": "11B", "quadrupole_coupling_size_MHz": 2.58, "highest_NQR_line_MHz": 1.29}, "B3": {"Vzz_1e21_V_per_m2": 2.5, "asymmetry": 0.1, "Vzz_axis": "at 89° to its shortest bond (to O)", "isotope": "11B", "quadrupole_coupling_size_MHz": 2.46, "highest_NQR_line_MHz": 1.23}, "B4": {"Vzz_1e21_V_per_m2": -0.53, "asymmetry": 0.54, "Vzz_axis": "at 18° to its shortest bond (to O)", "isotope": "11B", "quadrupole_coupling_size_MHz": 0.52, "highest_NQR_line_MHz": 0.272}, "B5": {"Vzz_1e21_V_per_m2": 2.51, "asymmetry": 0.1, "Vzz_axis": "at 88° to its shortest bond (to O)", "isotope": "11B", "quadrupole_coupling_size_MHz": 2.46, "highest_NQR_line_MHz": 1.23}, "B6": {"Vzz_1e21_V_per_m2": 2.48, "asymmetry": 0.15, "Vzz_axis": "at 89° to its shortest bond (to O)", "isotope": "11B", "quadrupole_coupling_size_MHz": 2.44, "highest_NQR_line_MHz": 1.22}, "B7": {"Vzz_1e21_V_per_m2": -0.54, "asymmetry": 0.21, "Vzz_axis": "at 13° to its shortest bond (to O)", "isotope": "11B", "quadrupole_coupling_size_MHz": 0.525, "highest_NQR_line_MHz": 0.264}, "B8": {"Vzz_1e21_V_per_m2": -0.41, "asymmetry": 0.54, "Vzz_axis": "at 43° to its shortest bond (to O)", "isotope": "11B", "quadrupole_coupling_size_MHz": 0.405, "highest_NQR_line_MHz": 0.212}, "O1": {"Vzz_1e21_V_per_m2": 7.77, "asymmetry": 0.48, "isotope": "17O", "quadrupole_coupling_size_MHz": 4.81, "highest_NQR_line_MHz": 1.39}, "O2": {"Vzz_1e21_V_per_m2": 9.88, "asymmetry": 0.59, "isotope": "17O", "quadrupole_coupling_size_MHz": 6.11, "highest_NQR_line_MHz": 1.73}, "O3": {"Vzz_1e21_V_per_m2": 10.0, "asymmetry": 0.48, "isotope": "17O", "quadrupole_coupling_size_MHz": 6.21, "highest_NQR_line_MHz": 1.79}, "O4": {"Vzz_1e21_V_per_m2": 8.61, "asymmetry": 0.47, "isotope": "17O", "quadrupole_coupling_size_MHz": 5.33, "highest_NQR_line_MHz": 1.54}, "O5": {"Vzz_1e21_V_per_m2": 9.12, "asymmetry": 0.68, "isotope": "17O", "quadrupole_coupling_size_MHz": 5.64, "highest_NQR_line_MHz": 1.57}, "O6": {"Vzz_1e21_V_per_m2": 8.6, "asymmetry": 0.23, "isotope": "17O", "quadrupole_coupling_size_MHz": 5.32, "highest_NQR_line_MHz": 1.58}, "O7": {"Vzz_1e21_V_per_m2": 7.93, "asymmetry": 0.08, "isotope": "17O", "quadrupole_coupling_size_MHz": 4.91, "highest_NQR_line_MHz": 1.47}, "O8": {"Vzz_1e21_V_per_m2": 8.0, "asymmetry": 0.33, "isotope": "17O", "quadrupole_coupling_size_MHz": 4.95, "highest_NQR_line_MHz": 1.45}, "O9": {"Vzz_1e21_V_per_m2": 7.73, "asymmetry": 0.11, "isotope": "17O", "quadrupole_coupling_size_MHz": 4.78, "highest_NQR_line_MHz": 1.43}, "O10": {"Vzz_1e21_V_per_m2": -7.87, "asymmetry": 0.93, "isotope": "17O", "quadrupole_coupling_size_MHz": 4.87, "highest_NQR_line_MHz": 1.3}, "O11": {"Vzz_1e21_V_per_m2": 7.92, "asymmetry": 0.04, "isotope": "17O", "quadrupole_coupling_size_MHz": 4.9, "highest_NQR_line_MHz": 1.47}, "O12": {"Vzz_1e21_V_per_m2": 8.77, "asymmetry": 0.25, "isotope": "17O", "quadrupole_coupling_size_MHz": 5.43, "highest_NQR_line_MHz": 1.61}, "O13": {"Vzz_1e21_V_per_m2": 8.0, "asymmetry": 0.17, "isotope": "17O", "quadrupole_coupling_size_MHz": 4.95, "highest_NQR_line_MHz": 1.48}, "O14": {"Vzz_1e21_V_per_m2": 9.88, "asymmetry": 0.52, "isotope": "17O", "quadrupole_coupling_size_MHz": 6.12, "highest_NQR_line_MHz": 1.75}}}, "structure": {"cell": {"a": 6.5, "b": 9.599, "c": 10.398, "alpha": 89.38, "beta": 77.34, "gamma": 78.8}, "sites": [["K", "2i", 0.1293, 0.1254, 0.0414], ["K", "2i", 0.1628, 0.5226, 0.1275], ["K", "2i", 0.2474, 1.0035, 0.4053], ["K", "2i", 0.2897, 0.6268, 0.5027], ["B", "2i", 0.0492, 0.1536, 0.7313], ["B", "2i", 0.1684, 0.3006, 0.5461], ["B", "2i", 0.3094, 0.9104, 0.7295], ["B", "2i", 0.3141, 0.3128, 0.7484], ["B", "2i", 0.3672, 0.8084, 0.1577], ["B", "2i", 0.3756, 0.5556, 0.8126], ["B", "2i", 0.3841, 0.2986, 0.3148], ["B", "2i", 0.4437, 0.7775, 0.9059], ["O", "2i", 0.0124, 0.2292, 0.6093], ["O", "2i", 0.1523, 0.8693, 0.1822], ["O", "2i", 0.1555, 0.231, 0.8044], ["O", "2i", 0.1755, 0.0111, 0.677], ["O", "2i", 0.1807, 0.321, 0.4135], ["O", "2i", 0.2689, 0.4454, 0.8312], ["O", "2i", 0.3006, 0.9021, 0.8619], ["O", "2i", 0.3006, 0.3515, 0.6104], ["O", "2i", 0.3286, 0.6552, 0.9138], ["O", "2i", 0.3516, 0.2554, 0.19], ["O", "2i", 0.4557, 0.8148, 0.6395], ["O", "2i", 0.4601, 0.763, 0.2611], ["O", "2i", 0.4729, 0.4326, 0.3006], ["O", "2i", 0.4886, 0.8026, 0.0326]], "relaxed_in": "r²SCAN", "starting_structure": "a measured one from the Crystallography Open Database"}, "ground_state": {"method": "r²SCAN", "program": "dft", "energy_above_hull_meV_per_atom": 0, "magnetic_order": "none"}, "notes_on_the_results": {"notes": ["By Löwdin's projections, B2's p orbital along the axis of Vzz holds 0.54 electrons, and the two across it 0.63 each on average; B3's p orbital along the axis of Vzz holds 0.56 electrons, and the two across it 0.62 each on average; B5's p orbital along the axis of Vzz holds 0.54 electrons, and the two across it 0.63 each on average. These counts move charge from anions to cations, so they compare only between sites with like neighbours, and to about 0.03 electron. In our tests an imbalance of under 0.2 electron followed the gradient poorly.", "Where the asymmetry is near 1, Vzz's sign and axis say little."]}, "run_times": {"this_property": ["r²SCAN single point with electric field gradients (52 atoms, 72 k-points): 28 s on 16 vCPUs (AMD EPYC).", "r²SCAN single point (52 atoms, 72 k-points): 47 s on 16 vCPUs (AMD EPYC).", "Together these used 20 vCPU-minutes."]}}